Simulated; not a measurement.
{"step": "CHCHO* → HCO* + CH*", "face": "Cu(111)", "about": "Part of a network of reactions for the thermal atomic layer deposition of Cu on itself. The slab was cut from the crystal at rev-vdW-DF2's lattice (a = 3.608 Å), and is 6.2 Å thick, with its lowest 50% of atoms held. In rev-vdW-DF2's tests of this slab with Cl, CO and an adatom, a finer k-mesh than the energies' moved an energy of adsorption by up to 0.02 eV (1.4%), a wider cell (where the site was the same) by 0.03 eV (2.2%), and more held layers by 0.04 eV (3.0%), where the percentages are of those energies' mean size.", "method": "Plane-wave PAW DFT in our DFT code. rev-vdW-DF2 made the structures and vibrations, from starts that learned potentials proposed, and r²SCAN+rVV10, optB88-vdW and RPBE are single points on those structures. optB88-vdW is close kin to rev-vdW-DF2, so their agreement shows little, and RPBE has no dispersion, so it binds large fragments too weakly. A star marks what is adsorbed. Each fragment is alone in its cell on a clean face, where a film that grows is crowded and rough. Energies are electronic, with no zero-point energy unless they say so. The slab is Cu64, with its lowest 32 atoms held, in a cell of 0.90 nm² by 22.5 Å, with a dipole correction. Its k-mesh is 2×2 shifted for structures and 4×4 shifted for energies, which are extrapolated from a Gaussian smearing of 0.2 eV. Each energy had a search for lower electronic states. rev-vdW-DF2's also tested for a magnet, and the other methods have spin only where it found one. Wavenumbers are with the slab held still, so by the reduced mass the stretch of a bond to one of its atoms is too low, by up to about half where that atom is much the lighter. Reactants and products are each at their lowest found, and apart, from runs that aren't among those timed here. Atoms count as bonded within 1.22 times the sum of their covalent radii plus 0.1 Å, and hollows of different stacking aren't told apart.", "search": "The learned potential PET-MAD began 18 scans and 40 guesses with the bonds half made, and refined the lowest, which it also tried at 24 other places. Another learned potential climbed from 32 copies of the lowest tops. DFT tried 2 of the lowest paths, and a lower one may exist. Moves between sites and conformers are taken to be faster than the step. One calculator jumped between all these structures, which is the likely cause of any warning on its trajectory's energy.", "known_errors": ["Against 15 barriers of small molecules on Ru, Rh, Ir and NiAl, derived from measurements (three are those of functionals that match molecular beams, one of them RPBE), the mean absolute error was 0.41 eV (46% of the mean size) in rev-vdW-DF2, 0.50 (55%) in r²SCAN+rVV10, 0.35 (39%) in optB88-vdW and 0.16 (18%) in RPBE. On average rev-vdW-DF2 put the 7 from the gas 0.56 eV (77%) too low, the 5 splittings on the surface 0.29 eV (31%) too low and the 3 recombinations 0.28 eV (22%) too high. In rev-vdW-DF2, 29 differences between them of over 0.2 eV (0.87 on average) were 58% off, and 86% had the right sign. So rev-vdW-DF2 missed our pass mark (0.2 eV and 25%, with differences under 50% off and 85% right in sign). RPBE met it. Trends between faces are barely tested. No measured case had a halogen, a precursor or a large ligand, or was on Mo or a silicide.", "A random 162 steps were searched again on PET-MAD alone, about three times as hard and from another seed. In rev-vdW-DF2 its top was over 0.1 eV lower (about 14% of a typical barrier) in 24, and that much higher in 11. Only 10 of the lower ones were converged saddles that lead to the products, and those were at most 0.5 eV lower.", "As a test of the program alone, VASP made r²SCAN+rVV10 single points on the same structures for 1099 steps of smaller fragments without spin. Its barriers differed from our DFT code's by a mean 0.004 eV (0.6% of their mean size), and by at most 0.03."], "outcome": "The top is a saddle that was converged on DFT's forces, with a negative curvature along its mode. DFT relaxations from its two sides gave the structures before and after it. Those could stop at 0.05 eV/Å, so either may be a shelf and no true minimum.", "top_above_the_reactants_eV": {"rev-vdW-DF2": 1.86, "r²SCAN+rVV10": 1.89, "optB88-vdW": 1.89, "RPBE": 1.92, "range": "0.06 eV, 3% of their mean size (0.03 eV without RPBE)"}, "reaction_energy_eV": {"rev-vdW-DF2": 1.79, "r²SCAN+rVV10": 1.8, "optB88-vdW": 1.79, "RPBE": 1.77, "range": "0.03 eV, 2% of their mean size (0.01 eV without RPBE)", "signs": "agree"}, "rates": {"about": "By transition-state theory, at kT/h over the highest in free energy of the top and the two sides, with no tunnelling, diffusion or count of equivalent paths. Where two fragments meet, a constant is per site, and is to be multiplied by both coverages. The adsorbate's atoms vibrate harmonically on a rigid slab, with imaginary modes and those under 50 cm⁻¹ raised to that, which understates the entropy of what is loosely bound.", "°C": [200, 300, 400], "forward": {"rev-vdW-DF2_zero_point_change_to_the_top_eV": -0.1, "rev-vdW-DF2_prefactor_over_the_top_at_300_°C_per_s": "3.9e+12", "log10_rate_constant_per_s": {"rev-vdW-DF2": [-6.3, -2.9, -0.6], "r²SCAN+rVV10": [-6.6, -3.2, -0.8], "optB88-vdW": [-6.6, -3.2, -0.8], "RPBE": [-6.9, -3.5, -1.0], "range": [0.6, 0.6, 0.4], "range_without_RPBE": [0.3, 0.3, 0.2]}}, "backward": {"rev-vdW-DF2_zero_point_change_to_the_top_eV": 0.01, "rev-vdW-DF2_prefactor_over_the_top_at_300_°C_per_s": "1.6e+12", "log10_rate_constant_per_s": {"rev-vdW-DF2": [11.3, 11.4, 11.5], "r²SCAN+rVV10": [11.2, 11.3, 11.5], "optB88-vdW": [11.0, 11.2, 11.3], "RPBE": [10.4, 10.7, 11.0], "range": [0.9, 0.7, 0.5], "range_without_RPBE": [0.3, 0.2, 0.2]}}}, "in_rev-vdW-DF2": {"apart": {"CHCHO*": "C to 3 Cu; O to 1 Cu", "CH*": "C to 3 Cu", "HCO*": "C to 1 Cu; O to 1 Cu"}, "along_the_path": {"before": {"eV_against_the_top_on_the_structures_mesh": -1.86, "parting_C1–C3_Å": 1.42, "bonded": "C to 3 Cu; O to 1 Cu"}, "top": {"eV_against_the_top_on_the_structures_mesh": 0.0, "parting_C1–C3_Å": 2.33, "bonded": "C to 3 Cu; C to 1 Cu; O to 1 Cu"}, "after": {"eV_against_the_top_on_the_structures_mesh": -0.03, "parting_C1–C3_Å": 2.74, "bonded": "C to 3 Cu; C to 2 Cu; O to 1 Cu"}}, "at_the_top": {"bonds_to_the_slab_Å": {"C1–Cu(s)": [1.91, 1.92, 1.94], "C3–Cu(s)": [1.95], "O5–Cu(s)": [2.18]}, "own_bonds_Å": {"C1–H2": 1.1, "C3–H4": 1.11, "C3–O5": 1.24}, "bader_charge_e": -0.83, "bader_charges_e": {"C1": -0.58, "H2": 0.06, "C3": 0.71, "H4": 0.07, "O5": -1.08}, "work_function_eV": {"clean": 5.02, "with_it": 4.8}, "d_band_centre_of_the_bonded_atoms_when_clean_eV": -2.44, "largest_move_of_a_slab_atom_Å": 0.17, "wavenumbers_cm-1": "116i 111 179 262 374 411 482 507 585 696 806 1197 1472 2844 3001", "structure_Å": "C1 0.00 0.00 1.24; H2 -0.13 -0.03 2.33; C3 2.20 0.40 1.87; H4 2.15 1.14 2.70; O5 2.77 -0.68 2.06; Cu(s) 0.04 -1.51 0.05; Cu(s) -1.26 0.83 0.07; Cu(s) 1.37 0.85 0.16; Cu(s) 2.68 -1.52 0.05"}}, "run_times": ["a search for a fragment's poses with the learned potential PET-MAD (69 atoms): 407 s on 16 vCPUs (Intel Xeon).", "a search for a step's saddles with the learned potential PET-MAD (69 atoms): 538 s on 16 vCPUs (AMD EPYC).", "rev-vdW-DF2 search for a saddle and its ends in our DFT code, with the learned potential PET-MAD choosing the steps (69 atoms): 377 s on 16 vCPUs (AMD EPYC).", "rev-vdW-DF2 relaxation of a slab in our DFT code (64 atoms): 33 s on 16 vCPUs (AMD EPYC).", "rev-vdW-DF2 single point on a slab in our DFT code, with a search for lower electronic states, 3 runs (64 to 69 atoms): 61 to 1,117 s each on 16 vCPUs (AMD EPYC, Intel Xeon).", "r²SCAN+rVV10 single point on a slab in our DFT code, with a search for lower electronic states, 2 runs (64 to 69 atoms): 156 to 272 s each on 16 vCPUs (AMD EPYC, Intel Xeon).", "optB88-vdW single point on a slab in our DFT code, with a search for lower electronic states, 2 runs (64 to 69 atoms): 51 to 85 s each on 16 vCPUs (AMD EPYC, Intel Xeon).", "RPBE single point on a slab in our DFT code, with a search for lower electronic states, 2 runs (64 to 69 atoms): 42 to 137 s each on 16 vCPUs (AMD EPYC, Intel Xeon).", "searches for saddles and their ends with a learned potential, and not DFT (69 atoms): 6 s on one shared H100.", "rev-vdW-DF2 force constants of an adsorbate by finite differences in our DFT code (69 atoms): 776 s on 16 vCPUs (Intel Xeon)."]}